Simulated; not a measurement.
{"formula": "Y17Al12", "space_group": "I-43m", "property": "relaxed structure and formation energy", "method": {"name": "r²SCAN", "program": "dft", "known_error": "On alloys and other crystals with few anions or none in our tests, it missed measured formation enthalpies by 0.05 eV per atom and volumes by 1.5% on average. Its competing phases and elements may have used any of our builds. Put on one zero, their energies agreed within 0.13 meV per atom in nine of ten, but about one magnetic run in fifty ended in another state."}, "notes": ["A learned potential took the relaxation's first steps, and DFT finished it. No distortion of lower symmetry was looked for, except any that an order of spins or orbitals brings, so the crystal may be unstable against one.", "The hull is built from a list of measured and predicted phases of these elements, in the same method. Most of those were relaxed by a learned potential and then loosely by DFT, which in a few left the potential's cell as it was.", "In our tests the cohesive energies of 22 transition metals missed by 0.4 eV per atom on average, and a compound carries its elements' errors in proportion.", "The states at the Fermi level are averaged over about 0.1 eV.", "A label such as Y1 counts that element's sites, in the structure's order.", "The formation energy is relative to hcp Y (ferromagnetic in r²SCAN, unlike the real metal; the moments lower that metal by about 40 meV per Y atom) and fcc Al.", "Our list of phases has no other structure of this formula, so none was compared."], "structure": {"cell": {"a": 11.236}, "sites": [["Y", "2a", 0, 0, 0], ["Y", "8c", 0.1675, 0.1675, 0.1675], ["Y", "24g", 0.1439, 0.1439, 0.451], ["Al", "24g", 0.087, 0.087, 0.7273]], "relaxed_in": "r²SCAN", "before_relaxation": {"source": "a calculated one from the Alexandria database", "space_group": "I-43m", "cell": {"a": 11.253}, "sites": [["Y", "2a", 0, 0, 0], ["Y", "8c", 0.1672, 0.1672, 0.1672], ["Y", "24g", 0.1441, 0.1441, 0.452], ["Al", "24g", 0.087, 0.087, 0.7269]]}}, "values": {"formation_energy_eV_per_atom": -0.313, "energy_above_hull_meV_per_atom": 98, "cohesive_energy_eV_per_atom": 4.21, "band_gap_eV": 0.0, "states_at_fermi_level_per_eV_per_atom": 0.52, "unenhanced_sommerfeld_coefficient_mJ_per_K2_per_mol_of_atoms": 1.24, "density_g_per_cm3": 4.3, "volume_Å3_per_atom": 24.46, "magnetic_order": "none", "dimensions_of_bonding": 3, "is_polar": false, "nearest_neighbours_Å": {"Al–Al": 2.76, "Y–Al": 3.19, "Y–Y": 3.21}, "neighbours": {"Y1": "4 Y at 3.26 Å and 12 Al at 3.36 Å", "Y2": "7 Y (3 at 3.21, 1 at 3.26 and 3 at 3.86 Å) and 6 Al at 3.22 Å", "Y3": "5 Al (2 at 3.19, 1 at 3.23 and 2 at 3.34 Å) and 8 Y (7 at 3.21 to 3.42 and 1 at 3.86 Å)", "Al": "3 Al (1 at 2.76 and 2 at 2.95 Å) and 8 Y at 3.19 to 3.36 Å"}, "lowest_mixture_of_other_formulas": [{"formula": "Y3Al2", "space_group": "I4/mcm", "share_of_atoms": 0.862, "formation_energy_eV_per_atom": -0.4, "structure_is_by_analogy": true}, {"formula": "YAl", "space_group": "Pbcm", "share_of_atoms": 0.138, "formation_energy_eV_per_atom": -0.479, "structure_is_by_analogy": true}], "energy_above_that_mixture_meV_per_atom": 98}, "notes_on_the_results": {"notes": ["No lower state came from starting with parallel or opposed spins."]}, "run_times": {"relaxation_and_ground_state": ["The learned potential PET-MAD, first guess at the structure, which DFT may not use (29 atoms): 14 s on 4 vCPUs (AMD EPYC).", "r²SCAN single point, 2 runs (29 atoms): 13 s (4×4×4 k-mesh, light settings) and 45 s (3×3×3 k-mesh, spin-polarised) on 4 vCPUs (AMD EPYC).", "r²SCAN single point, 10 runs: from 10 s to 2.4 min (both of those: 29 atoms, 4×4×4 k-mesh, spin-polarised, light settings) on 16 vCPUs, summing to 7.6 min.", "r²SCAN relaxation (29 atoms, 4×4×4 k-mesh, 5 steps): 24 s on 16 vCPUs (Intel Xeon).", "r²SCAN single point with band energies (29 atoms, 4×4×4 k-mesh, bands at 32 k-points): 42 s on 16 vCPUs (Intel Xeon).", "Together these used 2.4 vCPU-hours."]}}